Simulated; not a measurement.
{"formula": "Ba5P4", "space_group": "Cmce", "property": "Seebeck coefficient against doping and temperature", "of": {"carriers": "electrons"}, "method": {"name": "Boltzmann equation at a constant relaxation time, on r²SCAN's bands with spin–orbit coupling and without rVV10", "program": "The DFT code and BoltzTraP2 26.3.1", "known_error": "In our only tests with gaps over 1 eV in r²SCAN, on three oxides and TiCoSb, whose gaps reach 2.2 eV, it fell short of all 14 measured coefficients, typically by a third. Our checks add no k-points between the lines that a note describes, so a value can occasionally be off by several times what they show, above all where many bands cross near an edge, as in a supercell."}, "notes": ["Each mass is that of one parabolic band with as many electrons and the same conductivity or Seebeck coefficient. Those are of the electrons alone, and count the undoped crystal's own among them.", "The values without an axis are for grains of all orientations side by side.", "While one sign of carrier conducts, the coefficient depends on how the relaxation time changes with energy, and not on its length. The second set of values has scattering in proportion to the density of states, which in doped crystals missed measurements by more, nearly always falling short, and sometimes had the wrong sign.", "The highest power factor is sought among the dopings of 10¹⁷ to 10²¹ per cm³ that give the coefficient the carriers' own sign, and leave the Fermi level within 0.5 eV of the gap.", "Doping only moves the Fermi level in the static crystal's bands, which is crude at 10²¹ per cm³. Phonon drag and polarons are left out, and whether the crystal can be so doped or so heated isn't calculated.", "The remaining notes are on the crystal's structure and ground state.", "The gap in r²SCAN+rVV10 is typically 20 to 30% too narrow, by our tests."], "caution": "Some of these results are doubtful; see the notes after them.", "values": {"net_doping_per_cm3": [1e+18, 1e+19, 1e+20, 1e+21], "seebeck_coefficient_microvolt_per_K": {"300 K": [-720, -522, -326, -142], "600 K": [-774, -576, -378, -177], "900 K": [-307, -584, -394, -192]}, "seebeck_coefficient_with_scattering_by_density_of_states_microvolt_per_K": {"300 K": [-661, -464, -274, -142], "600 K": [-792, -595, -399, -215], "900 K": [136, -592, -427, -229]}, "seebeck_coefficient_by_axis_microvolt_per_K": {"a": {"300 K": [null, null, null, null], "600 K": [null, null, null, null], "900 K": [null, null, null, null]}, "b": {"300 K": [-709, -511, -315, -136], "600 K": [-769, -570, -372, -173], "900 K": [-395, -581, -389, -187]}, "c": {"300 K": [-750, -551, -353, -158], "600 K": [-787, -589, -390, -187], "900 K": [-205, -587, -401, -196]}}, "conductivity_over_relaxation_time_1e18_per_ohm_m_s": {"300 K": [0.012, 0.12, 1.2, 9.9], "600 K": [0.0089, 0.089, 0.88, 8.2], "900 K": [0.013, 0.077, 0.76, 7.1]}, "conductivity_over_relaxation_time_by_axis_1e18_per_ohm_m_s": {"a": {"300 K": [null, null, null, null], "600 K": [null, null, null, null], "900 K": [null, null, null, null]}, "b": {"300 K": [0.02, 0.2, 1.9, 16], "600 K": [0.014, 0.14, 1.4, 13], "900 K": [0.018, 0.12, 1.2, 11]}, "c": {"300 K": [0.012, 0.12, 1.2, 12], "600 K": [0.011, 0.11, 1.1, 11], "900 K": [0.019, 0.1, 0.98, 9.4]}}, "undoped_seebeck_coefficient_microvolt_per_K": {"600 K": 470, "900 K": 293}, "undoped_seebeck_coefficient_with_scattering_by_density_of_states_microvolt_per_K": {"600 K": 870, "900 K": 525}, "undoped_seebeck_coefficient_by_axis_microvolt_per_K": {"a": {"600 K": null, "900 K": null}, "b": {"600 K": 290, "900 K": 196}, "c": {"600 K": 624, "900 K": 379}}, "undoped_conductivity_over_relaxation_time_1e18_per_ohm_m_s": {"600 K": 0.00021, "900 K": 0.013}, "undoped_conductivity_over_relaxation_time_by_axis_1e18_per_ohm_m_s": {"a": {"600 K": null, "900 K": null}, "b": {"600 K": 0.00026, "900 K": 0.016}, "c": {"600 K": 0.00036, "900 K": 0.021}}, "undoped_carriers_of_each_sign_per_cm3": {"600 K": 6300000000000000.0, "900 K": 4.9e+17}, "fermi_level_above_the_conduction_band_bottom_eV": {"300 K": [-0.15, -0.09, -0.03, 0.04], "600 K": [-0.36, -0.25, -0.12, 0.01], "900 K": [-0.57, -0.4, -0.22, -0.03]}, "conductivity_mass_in_electron_masses": {"300 K": [2.4, 2.4, 2.4, 2.9], "600 K": [3.2, 3.2, 3.2, 3.5], "900 K": [3.7, 3.7, 3.7, 4.0]}, "seebeck_mass_in_electron_masses": {"300 K": [5.8, 5.8, 5.8, 5.6], "600 K": [4.4, 4.4, 4.4, 3.9], "900 K": [3.4, 3.4, 3.3, 3.0]}, "highest_power_factor_over_relaxation_time_1e10_W_per_m_K2_s": {"300 K": 21, "600 K": 26, "900 K": 26}, "doping_at_that_power_factor_per_cm3": {"300 K": 7e+20, "600 K": 9e+20, "900 K": 1e+21}, "seebeck_coefficient_at_that_power_factor_microvolt_per_K": {"300 K": -174, "600 K": -191, "900 K": -195}, "gap_of_these_bands_eV": 1.14}, "structure": {"cell": {"a": 16.526, "b": 8.346, "c": 8.429}, "sites": [["Ba", "4a", 0, 0, 0], ["Ba", "16g", 0.1471, 0.1686, 0.3359], ["P", "8d", 0.1975, 0, 0], ["P", "8f", 0, 0.0977, 0.5961]], "relaxed_in": "r²SCAN+rVV10", "starting_structure": "a calculated one from the Materials Project"}, "ground_state": {"method": "r²SCAN+rVV10", "program": "dft", "energy_above_hull_meV_per_atom": 0, "magnetic_order": "none"}, "notes_on_the_results": {"notes": ["The undoped crystal's own electrons and holes change the coefficient by 10 μV/K or more up to 10¹⁸ per cm³ at 900 K, and the second set's often at heavier doping and lower temperature too. Those values hang on the gap, and on giving electrons and holes the same relaxation time. r²SCAN usually makes a gap too narrow. HSE06 gives these bands a gap of 1.52 eV.", "The bands have a gap of 1.14 eV, against a gap of 1.15 eV without spin–orbit coupling.", "Within 0.3 eV of their bottom, the conduction bands have minima at a point near k = (0, 0.46, 0.12) (2 valleys), at the zone-boundary point k = (0, 0, 0.5) (one valley, 0.04 eV higher), at the zone-boundary point k = (0.5, 0.5, 0) (one valley, 0.04 eV higher) and at the zone-boundary point k = (0.5, 0.5, 0.5) (2 valleys, 0.05 eV higher). Here k is in the reciprocal axes of the conventional cell. Valleys with a barrier of under 15 meV between them count as one. Where two bands cross, the interpolation can make the crossing look like a valley.", "The sums count the calculated bands' states within 1.2 eV of the band edges, with BoltzTraP2's limit on the Fermi function's argument (fd._FD_XMAX) set to 60. For the second set, our script finds the mean squared velocity at each energy in bins of 0.005 meV, on up to eight randomly shifted k-meshes.", "BoltzTraP2 interpolated the bands from 548 k-points that symmetry leaves distinct, and misses further points near the edges by about 2 meV. The crystal's lattice planes lie up to 8.4 Å apart, so each k-point near a band edge was put on a line of 12 across the zone, at right angles to those planes. As a check, the sums were repeated with lines of half as many, and with a Fourier series that is smoother from one line to the next, each time with other random shifts. That changes the given tables of Seebeck coefficients and conductivities by 4% or less, with a coefficient's size taken as at least 86 μV/K and at most 500. Any that it changes by over 5%, or doesn't give, is null, as is an axis's coefficient wherever its conductivity is. So is any mass or power factor that rests on one, or itself changes by over 10%, or whose best doping isn't settled.", "The undoped values hang on the gap, and the coefficient above all on the assumption that electrons and holes have the same relaxation time. At 600 K they hold only for a perfect crystal, since a real one's defects can outnumber so few carriers. At 300 K so few carriers cross the gap that they aren't given."]}, "run_times": {"this_property": ["r²SCAN single point (18 atoms, 3×3×3 k-mesh): 12 s on 4 vCPUs (AMD EPYC).", "r²SCAN single point (18 atoms, 90 k-points): 14 s on 16 vCPUs (AMD EPYC).", "r²SCAN single point with band energies, 2 runs (18 atoms, 3×3×3 k-mesh): 9 s (bands at 47 k-points) and 15 s (bands at 37 k-points) on 16 vCPUs (AMD EPYC).", "r²SCAN single point with band energies (18 atoms, 3×3×3 k-mesh, bands at 15 k-points): 23 s on 4 vCPUs (AMD EPYC).", "r²SCAN+SOC single point with band energies, 5 runs (18 atoms, 3×3×3 k-mesh): from 37 s (bands at 24 k-points) to 2.6 min (bands at 177 k-points) on 16 vCPUs, summing to 9.1 min.", "BoltzTraP2, band interpolation and Boltzmann transport, 3 runs (18 atoms, 22 bands): from 11 s to 15 s (both of those: 548 irreducible k-points) on 4 vCPUs (AMD EPYC), summing to 39 s.", "BoltzTraP2, band interpolation and search for valleys (18 atoms, 22 bands, 201 irreducible k-points): 3 s on 4 vCPUs (AMD EPYC).", "Together these used 2.7 vCPU-hours."]}}